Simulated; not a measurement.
{"formula": "KBr", "space_group": "Fm-3m", "property": "the elastic constants, and the bulk, shear and Young's moduli", "method": {"name": "small strains, starting from the crystal as relaxed in revPBE+D3", "program": "our DFT code", "run_in": "revPBE+D3", "as_run": ["Our DFT code strained the relaxed crystal, in revPBE+D3."], "in_general": "The cell is strained slightly along each independent direction, its atoms are relaxed, and the elastic constants are read from the stresses, in the ground state's own method and magnetic order. The moduli are Hill's means for a dense polycrystal at 0 K. They say how a perfect crystal gives at first, and nothing of when it yields or breaks. Our DFT code, VASP or ABINIT gives the forces and stresses, and our own scripts fit the constants to them. Outside our DFT code they also relax the atoms, and they correct VASP's stress for its cutoff."}, "notes": ["Our DFT code strained the relaxed crystal, in revPBE+D3."], "caution": "Some of these results are doubtful; see the notes after them.", "values": {"bulk_modulus_in_GPa": 14, "shear_modulus_in_GPa": 8, "Young's_modulus_in_GPa": 20}, "structure": {"cell": {"a": 6.614}, "sites": [["K", "4a", 0, 0, 0], ["Br", "4b", 0.5, 0.5, 0.5]], "relaxed_in": "revPBE+D3", "starting_structure": "a measured one from the Crystallography Open Database"}, "notes_on_the_results": {"notes": ["Elastic constants in GPa (atoms relaxed under strains of about 1%): C₁₁ = 37.5, C₁₂ = 2.8, C₄₄ = 4.2.", "A polycrystal, by Hill's mean: bulk modulus 14.4 GPa, shear modulus 7.7 GPa, Young's modulus 19.7 GPa, Poisson's ratio 0.27. The crystal is so anisotropic that the mean is only a rough guide, since Reuss's and Voigt's bounds put the shear modulus between 6.0 and 9.4 GPa."]}, "run_times": {"this_calculation": ["Our DFT code, revPBE+D3 relaxation in a fixed cell for the elastic constants, 2 runs (2 atoms, 6×6×6 k-mesh, 1 step): 1 to 3 s each on 4 vCPUs (Intel Xeon)."]}}